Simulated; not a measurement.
{"formula": "MgHf2O5", "space_group": "Cmcm", "property": "vacancy", "of": {"defect": "O vacancy", "site": ["O", "8f", 0, 0.3063, 0.0672], "charge": 0}, "method": {"name": "r²SCAN supercell, relaxed in a fixed cell", "program": "dft", "known_error": "In 25 pure metals the vacancy's energy was 0.3 eV from the measured one on average and up to 1.1 eV off, and O's in twelve oxides 0.8 eV and up to 1.9; no alloy or metallic compound was checked, and of magnetic compounds only two oxides, whose O vacancies were 0.3 and 0.9 eV too high."}, "notes": ["It is in a supercell of 80 atoms that repeats every 10.3 Å.", "In the compound the chemical potential of O is at most its element's, and wherever it is lower, the vacancy costs less by as much.", "Only the neutral defect was calculated, though in a crystal with a gap a charged one may cost less.", "An element's sites are numbered in the order in which the structure lists them.", "The values leave out spin–orbit coupling.", "The remaining notes are on the crystal's structure and ground state.", "The gap in r²SCAN is typically 20 to 30% too narrow, by our tests."], "values": {"formation_energy_with_its_atom_put_in_its_element_eV": 6.88, "the_same_with_no_atom_moved_eV": 6.93, "element_as": "O₂ molecules", "change_of_net_moment_muB": 0.0}, "structure": {"cell": {"a": 3.953, "b": 10.297, "c": 10.407}, "sites": [["Mg", "4c", 0, 0.1854, 0.25], ["Hf", "8f", 0, 0.1369, 0.5684], ["O", "4c", 0, 0.7717, 0.25], ["O", "8f", 0, 0.0491, 0.1136], ["O", "8f", 0, 0.3063, 0.0672]], "relaxed_in": "r²SCAN", "starting_structure": "a guess, made by putting other elements into another crystal's structure, and relaxing or resizing it with learned potentials"}, "ground_state": {"method": "r²SCAN", "program": "dft", "energy_above_hull_meV_per_atom": 42, "magnetic_order": "none"}, "notes_on_the_results": {"notes": ["Of the sites that DFT relaxed, the cheapest is O3.", "Relaxing moves the nearest atoms: 3 Hf by 0.03 Å inwards on average; 1 Mg by 0.02 Å outwards.", "The crystal's gap in r²SCAN is 5.42 eV, and the vacancy leaves 2.0 electrons in it, about 2.8 eV above the valence band.", "A learned potential (PET-OMat) gave DFT its first guesses, and found no other low minimum by pushing the atoms around this vacancy. Also relaxed: O2, 0.09 eV higher (its largest move is Mg's 0.16 Å and its highest filled level lies about 3.2 eV above the valence band); O1, 0.30 eV higher (its largest move is Mg's 0.05 Å and its highest filled level lies about 3.1 eV above the valence band)."]}, "run_times": {"this_property": ["The learned potential PET-OMat, relaxations of a supercell with a vacancy (79 atoms, 3 defect positions): 37 s on 16 vCPUs (Intel Xeon).", "r²SCAN relaxation in a fixed cell, 4 runs (6 k-points): from 25 s (80 atoms, 4 steps) to 38 s (79 atoms, 8 steps) on 16 vCPUs (AMD EPYC), summing to 2.2 min.", "r²SCAN single point, 10 runs (79 atoms): from 22 s (6 k-points) to 60 s (3×3×3 k-mesh) on 16 vCPUs, summing to 7.0 min.", "r²SCAN single point, 3 runs: from 11 s (16 atoms, 30 k-points) to 53 s (79 atoms, 6 k-points) on 4 vCPUs (AMD EPYC), summing to 81 s.", "Together these used 2.7 vCPU-hours.", "Its runs, timed or not, include those on the perfect crystal, but not any shared ones behind its element's energy."]}}